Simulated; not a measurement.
{"molecule": "SiMe3(NiPr2)", "what": "How (diisopropylamino)trimethylsilane ionises, takes up an electron and breaks into ions, in the gas", "formula": "C9H23NSi", "ligands": {"Me": "methyl", "NiPr2": "diisopropylamido"}, "about": "Each species is calculated as one molecule in vacuum, in its lowest form found. Molecules are chosen to fill series, and some have never been made.", "series": ["The ions of MMe3(NiPr2), in the gas", "The ions of Si(NiPr2)X3, in the gas", "The ions of SiMe3X, in the gas", "The ions of SiMeₙ(NiPr2), in the gas", "Ions by the loss of Me from MMe3(NiPr2), in the gas", "Ions by the loss of X from Si(NiPr2)X3, in the gas", "Ions by the loss of Me from SiMe3X, in the gas", "Ions by the loss of NiPr2 from MMe3(NiPr2), in the gas", "Ions by the loss of NiPr2 from Si(NiPr2)X3, in the gas", "Ions by the loss of X from SiMe3X, in the gas", "Ions by the loss of NiPr2 from SiMeₙ(NiPr2), in the gas"], "method": {"program": "PySCF 2.15.1, with density fitting. Our own code converges most of its orbitals, by direct minimisation, moves the atoms, and does some of its sums in a faster order.", "structures": "Relaxed in ωB97X-D3(BJ) and def2-TZVP (def2-SVP on C and H past 12 atoms), with core potentials beyond Kr, and with diffuse s and p functions for an anion. Differences of its forces gave the harmonic vibrations. Hirshfeld's charges and spins rest on spherical, spin-restricted Hartree–Fock atoms in their ground configurations, with fractional fillings.", "search": "A neutral's shapes, conformers and spins were searched with the learned potential OrbMol-v2, and then with DFT. Each ion was relaxed in its likely spins, first in def2-SVP, from the neutral's structure, from forms that the potential proposed and, with up to 8 atoms, from stretched and bent ones. NiPr2⁺ also started with a hydrogen moved on to the radical's N, O or S. An ion is given in the lowest form that any start reached, even if its bonds changed. Other isomers weren't searched for, and may lie lower.", "energies": "Differences of single points on those structures, with all electrons and scalar relativity (X2C), in x2c-TZVPPall with diffuse s, p and d functions (on H, x2c-TZVPall with a diffuse s). Each electronic state is the lowest found in ωB97X-D3(BJ), and the other methods start from it. Open shells are unrestricted, and so is a singlet where that was found to lower it. The main method is ωB97M-V, whose VV10 term is added after convergence, and B2GP-PLYP is a double hybrid. Each species has the spin that is lowest in ωB97M-V, unless all three other functionals put another lower. PBE0, and r²SCAN more so, tend to spread a hole or an extra electron too widely, which makes such ions too stable. An anion counts only if it holds its electron, in ωB97M-V and at its own structure, since the energy of one that doesn't depends on the basis.", "shared_terms": "Every method's value includes the same spin–orbit shift, from two-component X2C with Boettger's screening, in a split-valence basis, with 30% exact and 70% non-collinear Slater exchange, whose spin part is scaled where a transition metal's spin would otherwise change. In tests that scaling itself lowered a state by up to 0.14 eV (2% of an ionisation energy), and which states had it isn't recorded. The shift can also miss much of a degenerate level's lowering, which matters most in small radicals of heavy metals. Adiabatic values and thresholds are for 0 K, with the same unscaled zero-point energies. Vertical ones have none. An affinity is positive where the anion lies below the neutral.", "neutrals_whose_search_was_refined_in_PBE0-D3(BJ)_in_dft": ["SiMe3(NiPr2)", "CH3", "SiMe3", "NiPr2"]}, "checks_against_measurements": ["On 58 measured vertical ionisation energies of main-group molecules (all closed-shell, and mostly halides, hydrides and organics), ωB97M-V is off by a mean of 0.14 eV (1.3%), which passes the limit of 3% that was set beforehand, as do its trends. It had no case like this one, so this counts as unchecked.", "On 34 measured adiabatic ionisation energies of main-group molecules (mostly small hydrides, halides and alkyls, and none of Ga, In, Sn or Zn), ωB97M-V is off by a mean of 0.16 eV (1.6%), which passes the limit of 3% that was set beforehand, as do its trends. It had no case like this one, so this counts as unchecked.", "On 16 measured thresholds of dissociative ionisation (of halomethanes, three hydrides and three carbonyls), ωB97M-V is off by a mean of 0.25 eV (2.1%), which passes the limit of 3% that was set beforehand, as do its trends. It had no case like this one, so this counts as unchecked.", "Vertical affinities and the other thresholds have no check of their own."], "check_of_the_search": "120 of these molecules, of up to 25 atoms, were drawn at random and calculated again from other starts, with twice the search. Of 63 main-group ones, 59 kept their ionisation energies and adiabatic affinity within 0.05 eV (about 0.5% of an ionisation energy), and in 1 a value changed by over 0.2 eV or only one search found the ion. Of 57 with a transition metal, 54 kept their ionisation energies and adiabatic affinity within 0.05 eV (about 0.5% of an ionisation energy), and in none a value changed by over 0.2 eV or only one search found the ion.", "check_in_a_second_code": "Psi4 1.11 repeated ωB97M-V's single points for 56 small molecules drawn at random, from its own first guess and with no search for the electronic state. Of 99 adiabatic ionisation energies and affinities, 88 agree within 0.02 eV (about 0.2% of an ionisation energy, or 1% of an affinity), and 9 differ by over 0.1 eV. In 8 of those Psi4's total energies are the higher, as they would be if it stopped in a higher state. The median difference is 0.3 meV. ", "ionisation": {"vertical_ionisation_energy": {"eV": {"ωB97M-V": 7.67, "PBE0-D3(BJ)": 7.42, "r²SCAN-D4": 7.31, "B2GP-PLYP-D3(BJ)": 7.63}, "agreement": "They agree on its sign, and span 0.36 eV (5% of ωB97M-V's).", "of_which_eV": {"spin–orbit": 0.0}}, "adiabatic_ionisation_energy": {"eV": {"ωB97M-V": 7.25, "PBE0-D3(BJ)": 7.05, "r²SCAN-D4": 6.95, "B2GP-PLYP-D3(BJ)": 7.22}, "agreement": "They agree on its sign, and span 0.30 eV (4% of ωB97M-V's).", "of_which_eV": {"zero-point": 0.01, "spin–orbit": 0.0}}, "the_ion's_relaxation_from_the_neutral's_structure_in_ωB97M-V_eV": -0.42, "the_orbital_that_is_emptied_in_ωB97M-V": {"percent_on": {"N 2p": 70, "C 2p": 21, "C 2s": 4}, "rms_radius_Å": 1.7, "without_that_electron_it_is_a": "doublet"}}, "attachment": {"notes": ["At the neutral's structure, SiMe3(NiPr2)⁻ isn't bound in these calculations, so no vertical affinity is given.", "No form of SiMe3(NiPr2)⁻ was found that holds its electron and lies less than 1 eV above SiMe3(NiPr2), in ωB97X-D3(BJ) and without zero-point energy."]}, "breaking": {"a_threshold_is": "The least energy that an electron has to bring, for two parts at rest in their lowest forms. An ion can appear later than that, since no barrier or rate of breaking is calculated, and attachment happens only at the molecule's resonances, which aren't calculated either. A negative threshold means that the step gives out energy. To break a bond into neutrals or an ion pair, an electron usually has to excite the molecule first, which can take several eV more than the energy given. Only the breaks that are listed were calculated, and another, such as one within a ligand or the loss of H2 or HX, may need less.", "breaks": [{"parts": [{"species": "SiMe2(NiPr2)", "name": "(diisopropylamido)dimethylsilicon", "spins": {"SiMe2(NiPr2)": "doublet", "SiMe2(NiPr2)⁺": "singlet", "SiMe2(NiPr2)⁻": "singlet"}, "in_ωB97M-V_eV": {"adiabatic ionisation energy": 5.09, "adiabatic electron affinity": 1.02}}, {"species": "CH3", "name": "methyl radical", "spins": {"CH3": "doublet", "CH3⁺": "singlet", "CH3⁻": "singlet"}, "in_ωB97M-V_eV": {"adiabatic ionisation energy": 9.74, "adiabatic electron affinity": 0.05}}], "thresholds": [{"bond dissociation energy at 0 K": "SiMe3(NiPr2) → SiMe2(NiPr2) + CH3", "eV": {"ωB97M-V": 3.94, "PBE0-D3(BJ)": 3.69, "r²SCAN-D4": 3.51, "B2GP-PLYP-D3(BJ)": 3.76}, "agreement": "They agree on its sign, and span 0.43 eV (11% of ωB97M-V's).", "of_which_eV": {"zero-point": -0.21, "spin–orbit": 0.0}}, {"dissociative ionisation": "e⁻ + SiMe3(NiPr2) → SiMe2(NiPr2)⁺ + CH3 + 2 e⁻", "eV": {"ωB97M-V": 9.03, "PBE0-D3(BJ)": 8.94, "r²SCAN-D4": 8.8, "B2GP-PLYP-D3(BJ)": 8.89}, "agreement": "They agree on its sign, and span 0.23 eV (3% of ωB97M-V's).", "of_which_eV": {"zero-point": -0.17, "spin–orbit": 0.0}, "dissociation_energy_of_SiMe3(NiPr2)⁺_into_these_in_ωB97M-V_eV": 1.78}, {"dissociative ionisation": "e⁻ + SiMe3(NiPr2) → SiMe2(NiPr2) + CH3⁺ + 2 e⁻", "eV": {"ωB97M-V": 13.68, "PBE0-D3(BJ)": 13.68, "r²SCAN-D4": 13.66, "B2GP-PLYP-D3(BJ)": 13.53}, "agreement": "They agree on its sign, and span 0.15 eV (1% of ωB97M-V's).", "of_which_eV": {"zero-point": -0.17, "spin–orbit": 0.0}, "dissociation_energy_of_SiMe3(NiPr2)⁺_into_these_in_ωB97M-V_eV": 6.43}, {"dissociative attachment": "e⁻ + SiMe3(NiPr2) → SiMe2(NiPr2)⁻ + CH3", "eV": {"ωB97M-V": 2.93, "PBE0-D3(BJ)": 2.88, "r²SCAN-D4": 2.73, "B2GP-PLYP-D3(BJ)": 2.9}, "agreement": "They agree on its sign, and span 0.20 eV (7% of ωB97M-V's).", "of_which_eV": {"zero-point": -0.31, "spin–orbit": 0.0}}, {"dissociative attachment": "e⁻ + SiMe3(NiPr2) → SiMe2(NiPr2) + CH3⁻", "eV": {"ωB97M-V": 3.89, "PBE0-D3(BJ)": 3.77, "r²SCAN-D4": 3.64, "B2GP-PLYP-D3(BJ)": 3.81}, "agreement": "They agree on its sign, and span 0.25 eV (6% of ωB97M-V's).", "of_which_eV": {"zero-point": -0.24, "spin–orbit": 0.0}}, {"ion pair": "e⁻ + SiMe3(NiPr2) → SiMe2(NiPr2)⁺ + CH3⁻ + e⁻", "eV": {"ωB97M-V": 8.98, "PBE0-D3(BJ)": 9.02, "r²SCAN-D4": 8.93, "B2GP-PLYP-D3(BJ)": 8.94}, "agreement": "They agree on its sign, and span 0.09 eV (1% of ωB97M-V's).", "of_which_eV": {"zero-point": -0.2, "spin–orbit": 0.0}}]}, {"parts": [{"species": "SiMe3", "name": "trimethylsilyl radical", "spins": {"SiMe3": "doublet", "SiMe3⁺": "singlet", "SiMe3⁻": "singlet"}, "in_ωB97M-V_eV": {"adiabatic ionisation energy": 6.05, "adiabatic electron affinity": 0.92}}, {"species": "NiPr2", "name": "diisopropylaminyl radical", "spins": {"NiPr2": "doublet", "NiPr2⁺": "singlet", "NiPr2⁻": "singlet"}, "in_ωB97M-V_eV": {"adiabatic ionisation energy, to NiPr2⁺ (rearranged)": 4.59, "adiabatic electron affinity": 0.74}, "notes": ["NiPr2⁺ has 1 stretched or broken C–H bond (1.97 Å) and 1 new N–H contact at a bonding distance (1.02 Å).", "In the search's def2-SVP, the lowest form with the neutral's bonds is a triplet 3.8 eV higher, which may not be a minimum."]}], "thresholds": [{"bond dissociation energy at 0 K": "SiMe3(NiPr2) → SiMe3 + NiPr2", "eV": {"ωB97M-V": 4.03, "PBE0-D3(BJ)": 3.71, "r²SCAN-D4": 3.54, "B2GP-PLYP-D3(BJ)": 3.92}, "agreement": "They agree on its sign, and span 0.49 eV (12% of ωB97M-V's).", "of_which_eV": {"zero-point": -0.16, "spin–orbit": 0.0}}, {"dissociative ionisation": "e⁻ + SiMe3(NiPr2) → SiMe3⁺ + NiPr2 + 2 e⁻", "eV": {"ωB97M-V": 10.08, "PBE0-D3(BJ)": 9.95, "r²SCAN-D4": 9.83, "B2GP-PLYP-D3(BJ)": 10.08}, "agreement": "They agree on its sign, and span 0.25 eV (2% of ωB97M-V's).", "of_which_eV": {"zero-point": -0.18, "spin–orbit": 0.0}, "dissociation_energy_of_SiMe3(NiPr2)⁺_into_these_in_ωB97M-V_eV": 2.83}, {"dissociative ionisation": "e⁻ + SiMe3(NiPr2) → SiMe3 + NiPr2⁺ (rearranged) + 2 e⁻", "eV": {"ωB97M-V": 8.62, "PBE0-D3(BJ)": 8.35, "r²SCAN-D4": 8.28, "B2GP-PLYP-D3(BJ)": 8.51}, "agreement": "They agree on its sign, and span 0.34 eV (4% of ωB97M-V's).", "of_which_eV": {"zero-point": -0.07, "spin–orbit": 0.0}, "dissociation_energy_of_SiMe3(NiPr2)⁺_into_these_in_ωB97M-V_eV": 1.37}, {"dissociative attachment": "e⁻ + SiMe3(NiPr2) → SiMe3⁻ + NiPr2", "eV": {"ωB97M-V": 3.11, "PBE0-D3(BJ)": 2.99, "r²SCAN-D4": 2.86, "B2GP-PLYP-D3(BJ)": 3.15}, "agreement": "They agree on its sign, and span 0.29 eV (9% of ωB97M-V's).", "of_which_eV": {"zero-point": -0.22, "spin–orbit": 0.0}}, {"dissociative attachment": "e⁻ + SiMe3(NiPr2) → SiMe3 + NiPr2⁻", "eV": {"ωB97M-V": 3.3, "PBE0-D3(BJ)": 3.08, "r²SCAN-D4": 2.89, "B2GP-PLYP-D3(BJ)": 3.18}, "agreement": "They agree on its sign, and span 0.41 eV (12% of ωB97M-V's).", "of_which_eV": {"zero-point": -0.26, "spin–orbit": 0.0}}, {"ion pair": "e⁻ + SiMe3(NiPr2) → SiMe3⁻ + NiPr2⁺ (rearranged) + e⁻", "eV": {"ωB97M-V": 7.7, "PBE0-D3(BJ)": 7.64, "r²SCAN-D4": 7.6, "B2GP-PLYP-D3(BJ)": 7.74}, "agreement": "They agree on its sign, and span 0.14 eV (2% of ωB97M-V's).", "of_which_eV": {"zero-point": -0.13, "spin–orbit": 0.0}}]}], "notes": ["In ωB97M-V the lowest dissociative ionisation here is e⁻ + SiMe3(NiPr2) → SiMe3 + NiPr2⁺ (rearranged) + 2 e⁻, at 8.62 eV. It's the lowest in the other methods too.", "Of the thresholds given, the lowest whose ion keeps its own bonds is e⁻ + SiMe3(NiPr2) → SiMe2(NiPr2)⁺ + CH3 + 2 e⁻, at 9.03 eV.", "In ωB97M-V the lowest dissociative attachment here is e⁻ + SiMe3(NiPr2) → SiMe2(NiPr2)⁻ + CH3, at 2.93 eV. It's the lowest in the other methods too."]}, "structures": [{"species": "SiMe3(NiPr2)", "spin": "singlet", "in_ωB97X-D3(BJ)": {"parts": [{"part": "Si", "count": 1, "Hirshfeld_charge_e": 0.4}, {"part": "Me", "count": 3, "distances_Å": {"Si–C": 1.878}, "Hirshfeld_charge_e": -0.1}, {"part": "NiPr2", "count": 1, "distances_Å": {"Si–N": 1.734}, "Hirshfeld_charge_e": -0.09}], "angles_degrees": {"C–Si–C": [107, 108], "C–Si–N": [109, 112, 113]}, "zero_point_energy_eV": 8.41, "atoms_Å": "Si 0.000 0.000 0.000; C 1.753 -0.592 -0.322; H 2.276 -0.823 0.620; H 1.714 -1.517 -0.921; H 2.360 0.133 -0.884; C -0.700 0.593 -1.640; H -0.130 1.456 -2.022; H -1.752 0.903 -1.545; H -0.648 -0.203 -2.401; C -0.987 -1.497 0.545; H -0.546 -1.969 1.437; H -2.045 -1.283 0.757; H -0.960 -2.238 -0.271; C -2.413 1.754 1.376; C -1.078 1.574 2.109; C -1.195 0.582 3.271; N 0.031 1.247 1.204; C 1.076 2.272 1.083; C 1.856 2.452 2.391; C 0.553 3.611 0.545; H -3.205 2.071 2.074; H -2.322 2.515 0.587; H -2.744 0.816 0.905; H -0.840 2.549 2.561; H -1.492 -0.417 2.921; H -0.228 0.487 3.789; H -1.949 0.921 4.000; H 1.795 1.895 0.339; H 2.274 1.489 2.721; H 2.683 3.168 2.260; H 1.210 2.838 3.197; H -0.150 4.087 1.247; H 1.384 4.317 0.384; H 0.031 3.467 -0.414"}}, {"species": "SiMe3(NiPr2)⁺", "spin": "doublet", "⟨S²⟩_in_ωB97M-V": 0.75, "starts_relaxed": {"by the learned potential": 32, "by DFT": 2}, "in_ωB97X-D3(BJ)": {"parts": [{"part": "Si", "count": 1, "Hirshfeld_charge_e": 0.45, "Hirshfeld_spin": 0.03}, {"part": "Me", "count": 2, "distances_Å": {"Si–C": 1.851}, "Hirshfeld_charge_e": -0.01, "Hirshfeld_spin": 0.0}, {"part": "Me", "count": 1, "distances_Å": {"Si–C": 1.856}, "Hirshfeld_charge_e": -0.01, "Hirshfeld_spin": 0.03}, {"part": "NiPr2", "count": 1, "distances_Å": {"Si–N": 1.862}, "Hirshfeld_charge_e": 0.59, "Hirshfeld_spin": 0.92}], "angles_degrees": {"C–Si–C": [110, 112, 115], "C–Si–N": [102, 104, 113]}, "zero_point_energy_eV": 8.416, "atoms_Å": "Si 0.000 0.000 0.000; C -1.305 0.746 1.080; H -2.135 0.055 1.283; H -0.809 0.942 2.047; H -1.708 1.705 0.729; C 0.408 -1.715 0.578; H -0.471 -2.376 0.530; H 1.239 -2.191 0.038; H 0.704 -1.645 1.638; C 1.466 1.119 -0.207; H 2.256 0.688 -0.839; H 1.174 2.096 -0.622; H 1.903 1.300 0.789; C -0.236 -2.291 -3.067; C 0.399 -0.968 -2.612; C 0.888 -0.102 -3.779; N -0.547 -0.235 -1.764; C -1.761 0.281 -2.392; C -3.006 -0.296 -1.708; C -1.726 1.816 -2.382; H -0.568 -2.892 -2.208; H -1.090 -2.126 -3.740; H 0.522 -2.868 -3.616; H 1.264 -1.205 -1.976; H 0.088 0.126 -4.497; H 1.669 -0.661 -4.315; H 1.329 0.840 -3.420; H -1.754 -0.056 -3.437; H -3.139 0.098 -0.693; H -2.966 -1.394 -1.667; H -3.888 -0.011 -2.300; H -0.838 2.200 -2.904; H -2.619 2.188 -2.904; H -1.739 2.219 -1.360"}}], "run_times": ["ωB97X-D3(BJ) relaxations of a neutral species, with its vibrations, and its single points in four functionals and with spin–orbit coupling, and its ions at that structure, its Hartree–Fock orbitals and its dipole in small fields, in PySCF, 2 runs (30 to 34 atoms): 1,456 to 2,233 s each on 16 vCPUs (AMD EPYC).", "search over the ions' shapes, conformers and spins, with the learned potential OrbMol-v2, 5 runs (4 to 34 atoms): 24 to 314 s each on 4 vCPUs (AMD EPYC).", "ωB97X-D3(BJ) relaxations of a cation, with its vibrations, and its single points in four functionals and with spin–orbit coupling, in PySCF, 2 runs (30 to 34 atoms): 1,994 to 2,232 s each on 16 vCPUs (AMD EPYC).", "ωB97X-D3(BJ) relaxations of an anion, in PySCF (34 atoms): 189 s on 16 vCPUs (Intel Xeon).", "search over shapes, conformers and spins, with the learned potential OrbMol-v2 (30 atoms): 129 s on 4 vCPUs (AMD EPYC).", "ωB97X-D3(BJ) relaxations of an anion, with its vibrations, and its single points in four functionals and with spin–orbit coupling, in PySCF (30 atoms): 1,422 s on 16 vCPUs (AMD EPYC).", "ωB97X-D3(BJ) relaxations of a neutral species, with its vibrations, and its single points in four functionals and with spin–orbit coupling, and its ions at that structure, its Hartree–Fock orbitals and its dipole in small fields, in PySCF, 2 runs (4 to 13 atoms): 35 to 498 s each on 4 vCPUs (AMD EPYC).", "ωB97X-D3(BJ) relaxations of a cation, with its vibrations, and its single points in four functionals and with spin–orbit coupling, in PySCF, 2 runs (4 to 13 atoms): 17 to 216 s each on 4 vCPUs (AMD EPYC).", "ωB97X-D3(BJ) relaxations of an anion, with its vibrations, and its single points in four functionals and with spin–orbit coupling, in PySCF, 2 runs (4 to 13 atoms): 29 to 260 s each on 4 vCPUs (AMD EPYC).", "ωB97X-D3(BJ) relaxations of a neutral species, with its vibrations, and its single points in four functionals and with spin–orbit coupling, and its ions at that structure, its Hartree–Fock orbitals and its dipole in small fields, in PySCF (21 atoms): 1,342 s on 8 vCPUs (AMD EPYC).", "ωB97X-D3(BJ) relaxations of a cation, with its vibrations, and its single points in four functionals and with spin–orbit coupling, in PySCF (21 atoms): 975 s on 8 vCPUs (Intel Xeon).", "ωB97X-D3(BJ) relaxations of an anion, with its vibrations, and its single points in four functionals and with spin–orbit coupling, in PySCF (21 atoms): 511 s on 8 vCPUs (AMD EPYC)."]}